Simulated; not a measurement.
{"formula": "Na6MgO4", "space_group": "P6_3mc", "property": "refractive index and optical absorption", "method": {"name": "r²SCAN by independent particles, moved to HSE06's gap, without excitons, local fields, phonons or spin–orbit coupling", "program": "dft", "known_error": "In our tests on 54 crystals with direct gaps over 1.2 eV, it missed the refractive index measured below the gap by 3% on average, while Abbe numbers were about a quarter too high, and absorption near the edge was often only half the measured."}, "notes": ["The onsets share the error of HSE06's gap. In our tests on 150 semiconductors to which it gave 1 to 4 eV, HSE06 missed the measured gap by 0.3 eV on average, and was up to about 1 eV too narrow in ionic ones.", "The remaining notes are on the crystal's structure and ground state.", "The gap in r²SCAN is typically 20 to 30% too narrow, by our tests."], "caution": "The crystal's structure or ground state is in some doubt; see the notes after the results.", "values": {"refractive_index_at_long_wavelengths": 1.62, "electronic_permittivity": 2.62, "refractive_index_at_589_nm": 1.66, "refractive_index_at_589_nm_by_polarisation": {"across c": 1.66, "along c": 1.65}, "birefringence_at_long_wavelengths": 0.015, "birefringence_at_589_nm": 0.017, "abbe_number": 21, "onset_of_direct_absorption_at_1_per_μm_eV": 3.8, "onset_above_band_gap_eV": 0.04, "onset_of_direct_absorption_at_10_per_μm_eV": 4.24, "direct_absorption_at_589_nm_per_μm": 0, "efficiency_of_an_ideal_solar_cell_0.5_μm_thick_by_direct_absorption_percent": 0.3}, "structure": {"cell": {"a": 7.544, "c": 5.827}, "sites": [["Na", "6c", 0.1407, 0.8593, 0], ["Na", "6c", 0.4629, 0.5371, 0.3242], ["Mg", "2b", "1/3", "2/3", 0.7205], ["O", "2b", "1/3", "2/3", 0.0548], ["O", "6c", 0.1905, 0.8095, 0.6093]], "relaxed_in": "r²SCAN", "starting_structure": "a calculated one from the Materials Project"}, "ground_state": {"method": "r²SCAN", "program": "dft", "energy_above_hull_meV_per_atom": 13, "magnetic_order": "none"}, "notes_on_the_results": {"notes": ["Every transition is moved up by 0.89 eV, which makes the least direct gap 3.75 eV, as in HSE06. That is also its band gap.", "The transition across r²SCAN's least direct gap, at Γ, is allowed: its Kane energy 2|p|²/m is 1.49 eV, as a mean over polarisations (0.00 across c and 4.5 along c). Another strong transition lies only 0.11 eV higher, and isn't counted.", "Some polarisation reaches 1 per μm at 3.75 eV, and at 3.86 eV all of them do, a spread of 0.11 eV. By axis, it is first reached at 3.86 eV across c and 3.75 eV along c.", "Up to 11 eV, the mean ε₂, smoothed by 0.1 eV, has peaks of 1.3 at 5.0 eV, 1.6 at 6.4 eV, 2.2 at 8.5 eV and 2.5 at 10.6 eV.", "The remaining notes are on the crystal's structure and ground state.", "Learned potentials relaxed some other structures of this formula and put them higher, and DFT didn't calculate them, so one may still be lower."]}, "run_times": {"this_property": ["HSE06 single point with band energies (22 atoms, 36 k-points, bands at 3 k-points): 24 s on 16 vCPUs (AMD EPYC 9R45).", "r²SCAN single point with independent-particle optics (22 atoms, 80 k-points, 152 bands, k·p interpolation between the k-points): 73 s on 4 vCPUs (Intel Xeon).", "r²SCAN single point with independent-particle optics (22 atoms, 80 k-points, 1 k-point for the optics, 34 empty bands): 31 s on 4 vCPUs (Intel Xeon).", "Together these used 13 vCPU-minutes."]}}